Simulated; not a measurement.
{"formula": "CsBaNbSe4", "space_group": "P2_1/m", "property": "electric field gradients and quadrupole couplings", "method": {"name": "r²SCAN+rVV10", "program": "dft", "known_error": "In our tests on 74 crystals, 83 quadrupole couplings of various elements lay typically 10% from the measured ones, and within 25% four times in five, though small ones can be far off."}, "notes": ["The gradients are for atoms at rest. Vzz is the tensor's principal value of largest size. A coupling is the size of eQVzz/h, for the isotope's tabulated quadrupole moment Q (Stone, IAEA, INDC(NDS)-0833, 2021). A site's number counts its element's sites in the structure's order.", "The remaining notes are on the crystal's structure and ground state.", "The gap in r²SCAN+rVV10 is typically 20 to 30% too narrow, by our tests."], "caution": "Some of these results are doubtful; see the notes after them.", "values": {"sites": {"Cs": {"Vzz_1e21_V_per_m2": 3.27, "asymmetry": 0.23, "isotope": "133Cs", "quadrupole_coupling_size_MHz": 0.271, "highest_NQR_line_MHz": 0.058}, "Ba": {"Vzz_1e21_V_per_m2": -6.52, "asymmetry": 0.88, "isotope": "137Ba", "quadrupole_coupling_size_MHz": 37.2, "highest_NQR_line_MHz": 20.9}, "Nb": {"Vzz_1e21_V_per_m2": -3.46, "asymmetry": 0.04, "Vzz_axis": "at 20° to its shortest bond (to Se)", "isotope": "93Nb", "quadrupole_coupling_size_MHz": 26.8, "highest_NQR_line_MHz": 4.46}, "Se1": {"Vzz_1e21_V_per_m2": -1.97, "asymmetry": 0.11}, "Se2": {"Vzz_1e21_V_per_m2": 3.18, "asymmetry": 0.03}, "Se3": {"Vzz_1e21_V_per_m2": -1.98, "asymmetry": 0.37}}}, "structure": {"cell": {"a": 7.038, "b": 7.274, "c": 10.139, "beta": 110.01}, "sites": [["Cs", "2e", 0.179, 0.25, 0.4148], ["Ba", "2e", 0.2822, 0.25, 0.968], ["Nb", "2e", 0.6794, 0.25, 0.7971], ["Se", "2e", 0.8618, 0.25, 0.0463], ["Se", "2e", 0.9034, 0.25, 0.6657], ["Se", "4f", 0.4596, 0.5109, 0.7454]], "relaxed_in": "r²SCAN+rVV10", "starting_structure": "a calculated one from the Alexandria database"}, "ground_state": {"method": "r²SCAN+rVV10", "program": "dft", "energy_above_hull_meV_per_atom": 0, "magnetic_order": "none"}, "notes_on_the_results": {"notes": ["By Löwdin's projections, Nb's d orbitals hold 3.94 electrons, and dxy + dx²−y² − (dxz + dyz)/2 − dz² is −0.08, with z along the axis of Vzz. These counts move charge from anions to cations, so they compare only between sites with like neighbours, and to about 0.03 electron. A positive imbalance makes Vzz more positive, but uneven p orbitals, which aren't counted, often outweigh it.", "Where the asymmetry is near 1, Vzz's sign and axis say little."]}, "run_times": {"this_property": ["r²SCAN+rVV10 single point with electric field gradients (14 atoms, 90 k-points): 16 s on 16 vCPUs (Intel Xeon).", "r²SCAN+rVV10 single point (14 atoms, 90 k-points): 22 s on 16 vCPUs (Intel Xeon).", "Together these used 10 vCPU-minutes."]}}